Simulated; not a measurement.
{"formula": "CdCr2PaO8", "space_group": "I-4m2", "property": "orbital make-up of the electronic states", "method": {"name": "r²SCAN+U (U = 1 eV on Cr), with Löwdin's projections of the states", "program": "our DFT code", "known_error": "In our tests on eleven compounds of Cr to Ni, VASP's U, which acts on other orbitals than our DFT code's, gave the d states 1 to 9 points more of the valence edge, in one made the lowest empty state another band's, and moved the d states' centre up by up to 0.4 eV and the anion's p down by up to 0.6 in the five where those were compared, while another choice of orbitals often changes a share by 10 to 60% of itself."}, "notes": ["Our DFT code projects the states on free atoms' orbitals, made orthogonal by Löwdin's method, and our own script averages over energy, so counts and shares are approximate.", "A shell's centre is the mean energy of the middle 80% of its filled states, over all its element's atoms, and its marks are the means around their 10% and 90% points. Its count includes its share of the bonds, so a formally empty shell has one too.", "What a shell has below the lowest energy that is counted, as in the 2s bands of N, O and F, is left out, so its count can be short.", "In our tests against measurement (in arXiv:1505.05245 and arXiv:2007.11150), r²SCAN put the d states of Zn and Cd 1.6 to 3.2 eV too high.", "Energies are from the valence-band top, and states are counted down to −12 eV, or −17 for Cd 4d. A shell may have gaps between its marks, so its centre is a mean and needn't be a level. Weight in a distant band can pull a mark far out, and the centre too.", "The U lowers the filled states of the shell that it acts on and raises the empty ones, so these figures depend on its size.", "In reality the 5f states of Pa are much changed by spin–orbit coupling and by correlation, which are left out, so their figures are only a rough guide.", "The shares of the highest filled and the lowest empty state are means over any states that are degenerate with them. Those within 0.3 eV can differ, since a flatter band nearby can outweigh that state.", "The rest of the states lies in shells that aren't named, such as most elements' outer s, or in no orbital, as between the atoms. Most metals' empty p shells aren't projected on, so their neighbours' counts and shares take in part of that weight.", "The d shell of Pa is wide enough to take in part of the neighbours' states, so its weight in the filled states can be too high.", "The remaining notes are on the crystal's structure and ground state.", "Few compounds of Pa have been made, so a missing competing phase is likelier than usual.", "r²SCAN+U can choose the wrong magnetic order, or give one to a crystal that really has none."], "caution": "The crystal's structure or ground state is in some doubt; see the notes after the results.", "structure": {"cell": {"a": 7.023, "c": 6.405}, "sites": [["Cd", "2a", 0, 0, 0], ["Cr", "2b", 0, 0, 0.5], ["Cr", "2c", 0, 0.5, 0.25], ["Pa", "2d", 0, 0.5, 0.75], ["O", "8i", 0.1979, 0, 0.3317], ["O", "8i", 0.318, 0, 0.9242]], "relaxed_in": "r²SCAN+U (U = 1 eV on Cr)", "starting_structure": "a calculated one from the Alexandria database"}, "values": {"filled_shells": {"Cd 4d": {"electrons_per_atom": 9.9, "centre_eV": -7.93, "lower_mark_eV": -8.3, "upper_mark_eV": -6.0}, "Cr 3d": {"electrons_per_atom": 3.9, "centre_eV": -4.59, "lower_mark_eV": -6.4, "upper_mark_eV": -0.7}, "Pa 6d": {"electrons_per_atom": 1.6, "centre_eV": -5.2, "lower_mark_eV": -6.6, "upper_mark_eV": -3.0}, "Pa 5f": {"electrons_per_atom": 1.4, "centre_eV": -3.85, "lower_mark_eV": -5.4, "upper_mark_eV": -1.5}, "O 2p": {"electrons_per_atom": 4.8, "centre_eV": -4.18, "lower_mark_eV": -6.2, "upper_mark_eV": -2.5}}, "shares_within_0.3_eV_of_the_valence_band_top_percent": {"Cr 3d": 46, "O 2p": 44, "Pa 5f": 3, "Cd 4d": 1, "the rest": 6}, "shares_within_0.3_eV_of_the_conduction_band_bottom_percent": {"Cr 3d": 50, "O 2p": 39, "Pa 5f": 7, "Pa 6d": 1, "the rest": 3}, "shares_of_the_highest_filled_state_percent": {"O 2p": 48, "Cr 3d": 45, "Pa 5f": 1, "Cd 4d": 1, "the rest": 5}, "shares_of_the_lowest_empty_state_percent": {"Cr 3d": 50, "O 2p": 33, "Pa 5f": 13, "the rest": 4}, "other_spins_edge_below_the_valence_band_top_eV": 2.23, "other_spins_edge_above_the_conduction_band_bottom_eV": 0.86, "top_and_bottom_have_opposite_spins": false}, "ground_state": {"method": "r²SCAN+U", "program": "our DFT code", "energy_above_hull_meV_per_atom": 126, "magnetic_order": "ferromagnetic"}, "notes_on_the_results": {"notes": ["The remaining notes are on the crystal's structure and ground state.", "The gap depends on the magnetic order: on the k-points of the final runs in r²SCAN+U, an order with opposed spins at +3.8 meV per Cr has a gap about 0.3 eV wider than the given order's.", "The electrons with a U may settle in several states, and this is the lowest that a search found in this cell.", "In our tests on oxides of tetravalent or pentavalent Cr, so narrow a gap in r²SCAN with a U was typically a quarter of HSE06's. So it may be several times too narrow, though the only one that we could set against measurement was too wide."]}, "run_times": {"this_property": ["Our DFT code, r²SCAN+U single point with density of states (12 atoms, 6×6×6 k-mesh, 12×12×12 k-mesh for the density of states, spin-polarised): 89 s on 16 vCPUs (Intel Xeon)."]}}